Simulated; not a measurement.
{"formula": "Fe2Co", "space_group": "Cmmm", "property": "relaxed structure and formation energy", "method": {"name": "r²SCAN", "program": "dft", "known_error": "On magnetic metals in our tests, it missed measured formation enthalpies by 0.08 eV per atom and volumes by 2% on average. Its competing phases and elements may have used one too. Put on one zero, their energies agreed within 0.13 meV per atom in nine of ten, but about one magnetic run in fifty ended in another state."}, "notes": ["A learned potential took the relaxation's first steps, and DFT finished it. No distortion of lower symmetry was looked for, except any that an order of spins or orbitals brings, so the crystal may be unstable against one.", "The hull is built from a list of measured and predicted phases of these elements, in the same method. Most of those were relaxed by a learned potential and then loosely by DFT, which in a few left the potential's cell as it was.", "In our tests the cohesive energies of 22 transition metals missed by 0.4 eV per atom on average, and a compound carries its elements' errors in proportion.", "The states at the Fermi level are averaged over about 0.1 eV.", "A label such as Fe1 counts that element's sites, in the structure's order.", "The formation energy is relative to ferromagnetic bcc Fe and ferromagnetic fcc Co (lower in r²SCAN than its usual form).", "Our list of phases has no other structure of this formula, so none was compared.", "r²SCAN puts the magnetic metals Cr, Fe and Co too low in energy beside many of their compounds, so one that has been made can seem unstable, most of all where that element is among its competing phases. In our tests, the formation energies of CoSb, Co₂P, Zr₂Co, HfCo₂, FeGe, FeSi and Cr₃Si lay about 0.1 to 0.2 eV per atom above measured ones, but those of Pt's alloys with Cr or Fe (CrPt₃, FePt, FePt₃ and Fe₃Pt) lay about as far below.", "r²SCAN can give a metal moments that are too large, or that the real one lacks, and can choose the wrong order."], "values": {"formation_energy_eV_per_atom": -0.163, "energy_above_hull_meV_per_atom": 2, "cohesive_energy_eV_per_atom": 4.85, "band_gap_eV": 0.0, "states_at_fermi_level_per_eV_per_atom": 0.37, "unenhanced_sommerfeld_coefficient_mJ_per_K2_per_mol_of_atoms": 0.88, "density_g_per_cm3": 8.27, "volume_Å3_per_atom": 11.41, "magnetic_order": "ferromagnetic", "kind_of_order_is_decided_in_this_method": true, "net_moment_μB_per_formula_unit": 7.23, "dimensions_of_bonding": 3, "is_polar": false, "nearest_neighbours_Å": {"Fe–Co": 2.45, "Fe–Fe": 2.46}, "neighbours": {"Fe1": "10 Fe (4 at 2.46, 2 at 2.82 and 4 at 2.85 Å) and 4 Co at 2.46 Å", "Fe2": "10 Fe (4 at 2.46, 4 at 2.47 and 2 at 2.82 Å) and 4 Co at 2.85 Å", "Fe3": "6 Co (2 at 2.45 and 4 at 2.46 Å) and 8 Fe (2 at 2.47 and 6 at 2.82 to 2.85 Å)", "Co": "10 Fe (2 at 2.45, 6 at 2.46 and 2 at 2.85 Å) and 4 Co (2 at 2.82 and 2 at 2.84 Å)"}, "lowest_mixture_of_other_formulas": [{"formula": "Fe5Co3", "space_group": "Im-3m", "share_of_atoms": 0.533, "formation_energy_eV_per_atom": -0.182, "structure_is_from": "the Materials Project"}, {"formula": "Fe5Co2", "space_group": "R-3m", "share_of_atoms": 0.467, "formation_energy_eV_per_atom": -0.146, "structure_is_from": "Alexandria"}], "energy_above_that_mixture_meV_per_atom": 2}, "structure": {"cell": {"a": 4.018, "b": 12.074, "c": 2.824}, "sites": [["Fe", "2a", 0, 0, 0], ["Fe", "2c", 0.5, 0, 0.5], ["Fe", "4i", 0, 0.3323, 0], ["Co", "4j", 0, 0.1669, 0.5]], "relaxed_in": "r²SCAN", "before_relaxation": {"source": "a calculated one from the Alexandria database", "space_group": "Cmmm", "cell": {"a": 4.026, "b": 12.102, "c": 2.84}, "sites": [["Fe", "2a", 0, 0, 0], ["Fe", "2c", 0.5, 0, 0.5], ["Fe", "4i", 0, 0.3331, 0], ["Co", "4j", 0, 0.167, 0.5]]}}, "notes_on_the_results": {"notes": ["The relaxed crystal is itself among the listed phases, one from Alexandria."]}, "run_times": {"relaxation_and_ground_state": ["The learned potential PET-OMat, first guess at the structure, which DFT may not use (6 atoms): 9 s on 4 vCPUs (AMD EPYC).", "r²SCAN single point, 8 runs (6 atoms): from 8 s (120 k-points, spin-polarised) to 28 s (1,152 k-points, spin-polarised) on 4 vCPUs (AMD EPYC), summing to 2.0 min.", "r²SCAN single point, 19 runs (12 atoms, spin-polarised): from 7 s (320 k-points, light settings) to 20 s (378 k-points, light settings) on 16 vCPUs, summing to 3.8 min.", "r²SCAN relaxation, 4 runs (spin-polarised): from 7 s (6 atoms, 486 k-points, 6 steps) to 27 s (12 atoms, 280 k-points, 9 steps) on 16 vCPUs (AMD EPYC), summing to 70 s.", "r²SCAN single point, with its SCF unconverged, 3 runs (6 atoms, 640 k-points, spin-polarised, light settings): 2.6 to 2.9 min each on 4 vCPUs (AMD EPYC), summing to 8.1 min.", "r²SCAN single point, 6 runs (spin-polarised, light settings): from 44 s (6 atoms, 640 k-points) to 3.6 min (12 atoms, 320 k-points) on 16 vCPUs, summing to 11 min.", "r²SCAN single point with band energies (6 atoms, 1,152 k-points, bands at 472 k-points, spin-polarised): 21 s on 16 vCPUs (AMD EPYC).", "Together these used 5.0 vCPU-hours."]}}